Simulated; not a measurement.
{"formula": "Bi2Ir2O7", "space_group": "Fd-3m", "property": "surface energy and work function", "of": {"face": "(1 1 1)", "terminations": ["3 O, with BiIr3 at 0.48 Å beneath it as cut", "3 O, with O at 0.26 Å beneath it as cut"]}, "method": {"name": "r²SCAN on a slab", "program": "dft", "known_error": "In our r²SCAN tests, work functions were 0.2 eV too low on average and up to 0.7 (37 faces of 16 crystals), and five elements' mean surface energies within 21% of measurement; compounds' are untested."}, "notes": ["The surface stress is rough: in our test on one face of a metal, it went from 0.8 to 1.9 N/m with the mesh and the thickness.", "The cut breaks 8.7 Bi–O (2.24 to 2.53 Å) and 6.5 Ir–O (2.01 Å) bonds per nm², for the two new faces together.", "The slab's two sides differ, so its energy and stress are their means, and any pair of numbers is in the order of the terminations.", "The slab is bare and stoichiometric. A learned potential (PET-OMat) chose its cut and starting positions, from which r²SCAN relaxed it, with its middle held. A reconstruction may have been missed, and no other thickness was tried.", "The values leave out spin–orbit coupling."], "structure": {"origin_choice": 2, "cell": {"a": 10.334}, "sites": [["Bi", "16c", 0, 0, 0], ["Ir", "16d", 0.5, 0.5, 0.5], ["O", "8a", 0.125, 0.125, 0.125], ["O", "48f", 0.4191, 0.125, 0.125]], "relaxed_in": "r²SCAN", "starting_structure": "a calculated one from the Materials Project", "slab": {"atoms": 44, "thickness_A": 11.9, "surface_cell": {"a": 7.31, "b": 7.31, "gamma": 120.0}}}, "values": {"mean_surface_energy_J_per_m2": 1.16, "work_function_eV": [3.87, 5.75], "mean_tensile_surface_stress_averaged_over_directions_N_per_m": 2.1, "outer_atoms_move_out_from_slab_middle_A": [{"O": -0.12}, {"O": -0.14}]}, "ground_state": {"method": "r²SCAN", "program": "dft", "energy_above_hull_meV_per_atom": 0, "magnetic_order": "none"}, "run_times": {"this_property": ["The learned potential PET-OMat, first guess at the structure, which DFT may not use (22 atoms): 7 s on 4 vCPUs (Intel Xeon).", "The learned potential PET-OMat, screening and relaxations of candidate slabs, 5 runs: from 51 s (at most 112 atoms, 1 face) to 5.3 min (at most 112 atoms, 7 faces) on 16 vCPUs, summing to 14 min.", "r²SCAN relaxation in a fixed cell, 4 runs (cell with vacuum): from 4.0 min (44 atoms, 25 k-points, 5 steps) to 26 min (66 atoms, 20 k-points, 9 steps) on 16 vCPUs (Intel Xeon), summing to 62 min.", "r²SCAN single point, 7 runs: from 32 s (22 atoms, 704 k-points) to 7.0 min (66 atoms, 48 k-points, cell with vacuum) on 16 vCPUs, summing to 16 min.", "Together these used 25 vCPU-hours.", "These runs were for 4 cuts of its faces together."]}}